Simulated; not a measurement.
{"series": "The Ga–Zr system: Hall coefficients", "what_changes": "the structure, and the share of Zr where the formulas differ", "about": "These values are gathered from the members' own records, and the series may have further members that aren't given here. A pair of members is compared in the methods that have both. The methods disagree on it if two put it in opposite orders, each by more than any stated margin, and it's otherwise too close to tell if one is within that margin. Signs are counted likewise. A percentage is null where the mean size is within the margin. Agreement between methods doesn't show that they're right.", "quantities": [{"quantity": "the mean weak-field Hall coefficient at 295 K, for equal mean free paths, in 1e-10 m³/C", "methods_and_checks": ["Plane-wave PAW DFT, on perfect crystals at zero pressure, some of which may really be disordered, or stable only at another pressure or temperature. The main method is r²SCAN. Every method takes the main one's 0 K lattice. The transport is semiclassical, and the scattering isn't calculated: all states are assumed to have equal paths. The mean is a third of the Hall tensor's trace, and is negative for electrons. Our Hall coefficients missed their lab check, which was fixed beforehand for equal paths. In 15 nonmagnetic compounds at room temperature, two of them silicides and none an aluminide, the main method's differed from the measured ones by a median 59%, with one sign wrong, and 5 of 14 elements' signs were wrong too. For equal times the compounds' differed by 57%, with no sign wrong. With the phonons' own scattering they differed by 39%, with no sign wrong, in the 14 that gave a value. Most of the measurements are of films or were read off figures, and three doubtful ones were left out. Other studies of three of our worst misses, which we looked for only afterwards, differ from those used by up to tenfold and lie nearer to ours, so these figures may overstate our errors up to twofold."], "members": [{"member": "ZrGa3 (I4/mmm)", "note": "In HSE06 the program warned of a possible lower state, with a gap or unpaired spins, though true metals can get that warning too. None was searched for. In r²SCAN its ρλ differs 2.1-fold between directions, so a polycrystal's Hall coefficient can lie far from this mean.", "r²SCAN": -1.16, "PBEsol": -1.58, "LAK": -0.729, "HSE06": -0.94, "r²SCAN with spin–orbit coupling": -1.11}, {"member": "ZrGa2 (Cmmm)", "note": "For a field along at least one axis, the Hall coefficient's sign depends on the scattering.", "r²SCAN": 4.06, "PBEsol": 3.95, "LAK": 4.26, "HSE06": 4.13, "r²SCAN with spin–orbit coupling": 4.17}, {"member": "Zr3Ga5 (Cmcm)", "note": "In HSE06 the program warned of a possible lower state, with a gap or unpaired spins, though true metals can get that warning too. None was searched for.", "r²SCAN": 6.2, "PBEsol": 6.15, "LAK": 6.25, "HSE06": 6.5, "r²SCAN with spin–orbit coupling": 6.35}, {"member": "Zr2Ga3 (Fdd2)", "note": "In HSE06 the program warned of a possible lower state, with a gap or unpaired spins, though true metals can get that warning too. None was searched for.", "r²SCAN": 4.64, "PBEsol": 4.7, "LAK": 4.54, "HSE06": 4.67, "r²SCAN with spin–orbit coupling": 4.62}, {"member": "ZrGa (I4_1/amd)", "note": "In HSE06 the program warned of a possible lower state, with a gap or unpaired spins, though true metals can get that warning too. None was searched for. The mean Hall coefficient's sign depends on the scattering: r²SCAN's for equal paths is the opposite of that for equal times and the phonons' own scattering in r²SCAN, and so may be wrong. In r²SCAN its bands' parts of the mean Hall coefficient for equal paths nearly cancel, so unequal scattering could change even its sign. In r²SCAN its ρλ differs 2.8-fold between directions, so a polycrystal's Hall coefficient can lie far from this mean.", "r²SCAN": -0.067, "PBEsol": -0.568, "LAK": -0.012, "HSE06": 0.107, "r²SCAN with spin–orbit coupling": -0.057}, {"member": "Zr2Ga (I4/mcm)", "note": "In HSE06 the program warned of a possible lower state, with a gap or unpaired spins, though true metals can get that warning too. None was searched for.", "r²SCAN": 1.67, "PBEsol": 2.1, "LAK": 1.43, "HSE06": 1.83, "r²SCAN with spin–orbit coupling": 1.71}], "agreement": {"margin": 0.05, "all methods": {"on_each_member's_sign": {"agree": 5, "disagree": 1}, "on_each_pair's_order": {"agree": 15, "disagree": 0}}, "PBEsol against r²SCAN": {"on_each_member's_sign": {"agree": 6, "disagree": 0}, "on_each_pair's_order": {"agree": 15, "disagree": 0}, "mean_difference": -0.0985, "mean_absolute_difference_as_percent_of_the_mean_size": 8.8, "mean_absolute_difference_in_changes_between_members_as_percent_of_their_mean_size": 11.5}, "LAK against r²SCAN": {"on_each_member's_sign": {"agree": 5, "disagree": 0, "too_close_to_tell": 1}, "on_each_pair's_order": {"agree": 15, "disagree": 0}, "mean_difference": 0.066, "mean_absolute_difference_as_percent_of_the_mean_size": 6.0, "mean_absolute_difference_in_changes_between_members_as_percent_of_their_mean_size": 8.0}, "HSE06 against r²SCAN": {"on_each_member's_sign": {"agree": 5, "disagree": 1}, "on_each_pair's_order": {"agree": 15, "disagree": 0}, "mean_difference": 0.159, "mean_absolute_difference_as_percent_of_the_mean_size": 5.4, "mean_absolute_difference_in_changes_between_members_as_percent_of_their_mean_size": 3.4}, "r²SCAN with spin–orbit coupling against r²SCAN": {"on_each_member's_sign": {"agree": 6, "disagree": 0}, "on_each_pair's_order": {"agree": 15, "disagree": 0}, "mean_difference": 0.0567, "mean_absolute_difference_as_percent_of_the_mean_size": 2.1, "mean_absolute_difference_in_changes_between_members_as_percent_of_their_mean_size": 2.2}}}, {"quantity": "the mean weak-field Hall coefficient at 295 K, for equal relaxation times, in 1e-10 m³/C", "methods_and_checks": ["Plane-wave PAW DFT, on perfect crystals at zero pressure, some of which may really be disordered, or stable only at another pressure or temperature. The main method is r²SCAN. Every method takes the main one's 0 K lattice. The transport is semiclassical, and the scattering isn't calculated: all states are assumed to have equal times. The mean is a third of the Hall tensor's trace, and is negative for electrons. Our Hall coefficients missed their lab check, which was fixed beforehand for equal paths. In 15 nonmagnetic compounds at room temperature, two of them silicides and none an aluminide, the main method's differed from the measured ones by a median 59%, with one sign wrong, and 5 of 14 elements' signs were wrong too. For equal times the compounds' differed by 57%, with no sign wrong. With the phonons' own scattering they differed by 39%, with no sign wrong, in the 14 that gave a value. Most of the measurements are of films or were read off figures, and three doubtful ones were left out. Other studies of three of our worst misses, which we looked for only afterwards, differ from those used by up to tenfold and lie nearer to ours, so these figures may overstate our errors up to twofold."], "members": [{"member": "ZrGa3 (I4/mmm)", "note": "In HSE06 the program warned of a possible lower state, with a gap or unpaired spins, though true metals can get that warning too. None was searched for. In r²SCAN its ρλ differs 2.1-fold between directions, so a polycrystal's Hall coefficient can lie far from this mean.", "r²SCAN": -3.86, "PBEsol": -4.05, "LAK": -3.62, "HSE06": -3.46, "r²SCAN with spin–orbit coupling": -4.02}, {"member": "ZrGa2 (Cmmm)", "note": "For a field along at least one axis, the Hall coefficient's sign depends on the scattering.", "r²SCAN": 0.594, "PBEsol": 0.441, "LAK": 0.908, "HSE06": 0.685, "r²SCAN with spin–orbit coupling": 0.568}, {"member": "Zr3Ga5 (Cmcm)", "note": "In HSE06 the program warned of a possible lower state, with a gap or unpaired spins, though true metals can get that warning too. None was searched for.", "r²SCAN": 5.04, "PBEsol": 4.81, "LAK": 5.08, "HSE06": 4.97, "r²SCAN with spin–orbit coupling": 4.84}, {"member": "Zr2Ga3 (Fdd2)", "note": "In HSE06 the program warned of a possible lower state, with a gap or unpaired spins, though true metals can get that warning too. None was searched for.", "r²SCAN": 2.74, "PBEsol": 2.92, "LAK": 2.68, "HSE06": 2.61, "r²SCAN with spin–orbit coupling": 2.7}, {"member": "ZrGa (I4_1/amd)", "note": "In HSE06 the program warned of a possible lower state, with a gap or unpaired spins, though true metals can get that warning too. None was searched for. The mean Hall coefficient's sign depends on the scattering: r²SCAN's for equal paths is the opposite of that for equal times and the phonons' own scattering in r²SCAN, and so may be wrong. In r²SCAN its bands' parts of the mean Hall coefficient for equal paths nearly cancel, so unequal scattering could change even its sign. In r²SCAN its ρλ differs 2.8-fold between directions, so a polycrystal's Hall coefficient can lie far from this mean.", "r²SCAN": 0.774, "PBEsol": 0.534, "LAK": 0.793, "HSE06": 0.951, "r²SCAN with spin–orbit coupling": 0.788}, {"member": "Zr2Ga (I4/mcm)", "note": "In HSE06 the program warned of a possible lower state, with a gap or unpaired spins, though true metals can get that warning too. None was searched for.", "r²SCAN": 2.04, "PBEsol": 2.07, "LAK": 1.96, "HSE06": 2.15, "r²SCAN with spin–orbit coupling": 2.06}], "agreement": {"margin": 0.05, "all methods": {"on_each_member's_sign": {"agree": 6, "disagree": 0}, "on_each_pair's_order": {"agree": 14, "disagree": 1}}, "PBEsol against r²SCAN": {"on_each_member's_sign": {"agree": 6, "disagree": 0}, "on_each_pair's_order": {"agree": 15, "disagree": 0}, "mean_difference": -0.101, "mean_absolute_difference_as_percent_of_the_mean_size": 6.8, "mean_absolute_difference_in_changes_between_members_as_percent_of_their_mean_size": 5.6}, "LAK against r²SCAN": {"on_each_member's_sign": {"agree": 6, "disagree": 0}, "on_each_pair's_order": {"agree": 14, "disagree": 1}, "mean_difference": 0.0788, "mean_absolute_difference_as_percent_of_the_mean_size": 5.0, "mean_absolute_difference_in_changes_between_members_as_percent_of_their_mean_size": 5.5}, "HSE06 against r²SCAN": {"on_each_member's_sign": {"agree": 6, "disagree": 0}, "on_each_pair's_order": {"agree": 15, "disagree": 0}, "mean_difference": 0.0963, "mean_absolute_difference_as_percent_of_the_mean_size": 6.5, "mean_absolute_difference_in_changes_between_members_as_percent_of_their_mean_size": 6.5}, "r²SCAN with spin–orbit coupling against r²SCAN": {"on_each_member's_sign": {"agree": 6, "disagree": 0}, "on_each_pair's_order": {"agree": 15, "disagree": 0}, "mean_difference": -0.0653, "mean_absolute_difference_as_percent_of_the_mean_size": 3.1, "mean_absolute_difference_in_changes_between_members_as_percent_of_their_mean_size": 3.1}}}, {"quantity": "the mean weak-field Hall coefficient at 295 K, for the phonons' own scattering, in 1e-10 m³/C", "methods_and_checks": ["Plane-wave PAW DFT, on perfect crystals at zero pressure, some of which may really be disordered, or stable only at another pressure or temperature. The main method is r²SCAN. The linearised Boltzmann equation was solved at 295 K, at each functional's own 0 K lattice and without spin–orbit coupling, with harmonic phonons and their couplings from density-functional perturbation theory. It leaves out thermal expansion, anharmonicity, defects and all other scattering. The mean is a third of the Hall tensor's trace, and is negative for electrons. Our Hall coefficients missed their lab check, which was fixed beforehand for equal paths. In 15 nonmagnetic compounds at room temperature, two of them silicides and none an aluminide, the main method's differed from the measured ones by a median 59%, with one sign wrong, and 5 of 14 elements' signs were wrong too. For equal times the compounds' differed by 57%, with no sign wrong. With the phonons' own scattering they differed by 39%, with no sign wrong, in the 14 that gave a value. Most of the measurements are of films or were read off figures, and three doubtful ones were left out. Other studies of three of our worst misses, which we looked for only afterwards, differ from those used by up to tenfold and lie nearer to ours, so these figures may overstate our errors up to twofold."], "members": [{"member": "ZrGa3 (I4/mmm)", "note": "In HSE06 the program warned of a possible lower state, with a gap or unpaired spins, though true metals can get that warning too. None was searched for. In r²SCAN its ρλ differs 2.1-fold between directions, so a polycrystal's Hall coefficient can lie far from this mean.", "r²SCAN": -2.8}, {"member": "ZrGa2 (Cmmm)", "r²SCAN": 1.54}, {"member": "ZrGa (I4_1/amd)", "note": "In HSE06 the program warned of a possible lower state, with a gap or unpaired spins, though true metals can get that warning too. None was searched for. In r²SCAN its ρλ differs 2.8-fold between directions, so a polycrystal's Hall coefficient can lie far from this mean.", "r²SCAN": 1.03}, {"member": "Zr2Ga (I4/mcm)", "note": "In HSE06 the program warned of a possible lower state, with a gap or unpaired spins, though true metals can get that warning too. None was searched for.", "r²SCAN": 1.47}]}, {"quantity": "the transverse magnetoresistance at 295 K, in 10 T and for a path of 10 nm, in %", "methods_and_checks": ["Plane-wave PAW DFT, on perfect crystals at zero pressure, some of which may really be disordered, or stable only at another pressure or temperature. The main method is r²SCAN. Every method takes the main one's 0 K lattice. The transport is semiclassical, and the scattering isn't calculated: all states are assumed to have equal paths. It's a mean over three axes at right angles, and has no lab check."], "members": [{"member": "ZrGa3 (I4/mmm)", "note": "In HSE06 the program warned of a possible lower state, with a gap or unpaired spins, though true metals can get that warning too. None was searched for.", "r²SCAN": 1.3, "PBEsol": 1.5, "LAK": 1.2, "HSE06": 1.2, "r²SCAN with spin–orbit coupling": 1.2}, {"member": "ZrGa2 (Cmmm)", "r²SCAN": 2.3, "PBEsol": 2.4, "LAK": 2.2, "HSE06": 2.3, "r²SCAN with spin–orbit coupling": 2.2}, {"member": "Zr3Ga5 (Cmcm)", "note": "In HSE06 the program warned of a possible lower state, with a gap or unpaired spins, though true metals can get that warning too. None was searched for.", "r²SCAN": 2.9, "PBEsol": 2.9, "LAK": 2.9, "HSE06": 3.0, "r²SCAN with spin–orbit coupling": 3.3}, {"member": "Zr2Ga3 (Fdd2)", "note": "In HSE06 the program warned of a possible lower state, with a gap or unpaired spins, though true metals can get that warning too. None was searched for.", "r²SCAN": 1.2, "PBEsol": 1.4, "LAK": 1.2, "HSE06": 1.2, "r²SCAN with spin–orbit coupling": 1.2}, {"member": "ZrGa (I4_1/amd)", "note": "In HSE06 the program warned of a possible lower state, with a gap or unpaired spins, though true metals can get that warning too. None was searched for.", "r²SCAN": 1.0, "PBEsol": 1.1, "LAK": 0.96, "HSE06": 0.94, "r²SCAN with spin–orbit coupling": 0.98}, {"member": "Zr2Ga (I4/mcm)", "note": "In HSE06 the program warned of a possible lower state, with a gap or unpaired spins, though true metals can get that warning too. None was searched for.", "r²SCAN": 3.2, "PBEsol": 3.4, "LAK": 3.1, "HSE06": 3.1, "r²SCAN with spin–orbit coupling": 3.1}], "agreement": {"margin": 0.01, "all methods": {"on_each_member's_sign": {"agree": 6, "disagree": 0}, "on_each_pair's_order": {"agree": 13, "disagree": 1, "too_close_to_tell": 1}}, "PBEsol against r²SCAN": {"on_each_member's_sign": {"agree": 6, "disagree": 0}, "on_each_pair's_order": {"agree": 15, "disagree": 0}, "mean_difference": 0.133, "mean_absolute_difference_as_percent_of_the_mean_size": 6.7, "mean_absolute_difference_in_changes_between_members_as_percent_of_their_mean_size": 8.2}, "LAK against r²SCAN": {"on_each_member's_sign": {"agree": 6, "disagree": 0}, "on_each_pair's_order": {"agree": 14, "disagree": 0, "too_close_to_tell": 1}, "mean_difference": -0.0567, "mean_absolute_difference_as_percent_of_the_mean_size": 2.9, "mean_absolute_difference_in_changes_between_members_as_percent_of_their_mean_size": 5.0}, "HSE06 against r²SCAN": {"on_each_member's_sign": {"agree": 6, "disagree": 0}, "on_each_pair's_order": {"agree": 14, "disagree": 0, "too_close_to_tell": 1}, "mean_difference": -0.0267, "mean_absolute_difference_as_percent_of_the_mean_size": 3.0, "mean_absolute_difference_in_changes_between_members_as_percent_of_their_mean_size": 8.0}, "r²SCAN with spin–orbit coupling against r²SCAN": {"on_each_member's_sign": {"agree": 6, "disagree": 0}, "on_each_pair's_order": {"agree": 13, "disagree": 1, "too_close_to_tell": 1}, "mean_difference": 0.0133, "mean_absolute_difference_as_percent_of_the_mean_size": 6.1, "mean_absolute_difference_in_changes_between_members_as_percent_of_their_mean_size": 16.8}}}]}